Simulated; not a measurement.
{"formula": "CuP2", "space_group": "C2/c", "property": "plasma frequency and Fermi velocity", "method": {"name": "r²SCAN", "program": "The DFT code and BoltzTraP2 26.3.1", "known_error": "In our tests on 28 metals, its plasma frequencies missed the measured ones by 13% in the median and were mostly too high, most of all in the magnets Fe and FeSn, at 1.7 and 2.6 times the measured."}, "notes": ["BoltzTraP2 interpolated the bands from 632 irreducible k-points. The sums over the Fermi surface are at 300 K, without spin–orbit coupling. The plasma frequency is Drude's, unscreened. All electrons are taken to have one mean free path λ, which isn't calculated. Correlations that make electrons heavier are left out."], "values": {"plasma_frequency_eV": 4.48, "rms_fermi_velocity_1e5_m_per_s": 5.87, "resistivity_times_mean_free_path_1e-16_ohm_m2": 15.3, "lowest_plasma_frequency_eV": 2.91, "highest_plasma_frequency_eV": 5.54, "resistivity_times_mean_free_path_along_best_axis_1e-16_ohm_m2": 10.3, "resistivity_times_mean_free_path_along_worst_axis_1e-16_ohm_m2": 31.8}, "structure": {"cell": {"a": 6.366, "b": 5.889, "c": 5.931, "beta": 120.76}, "sites": [["Cu", "4c", 0.25, 0.25, 0], ["P", "8f", 0.2007, 0.12, 0.3432]], "relaxed_in": "r²SCAN", "starting_structure": "a calculated one from the Alexandria database"}, "ground_state": {"method": "r²SCAN", "program": "dft", "energy_above_hull_meV_per_atom": 104, "magnetic_order": "none"}, "notes_on_the_results": {"notes": ["The plasma frequency is 5.54 eV at 3° from c, 4.58 along b and 2.91 at 3° from the normal to the bc plane, with a root mean square of 4.48. On their own k-mesh, these sums have 0.35 states per eV and atom at the Fermi level.", "The resistivity times λ is 10.3 × 10⁻¹⁶ Ω m² at 4° from c, 14.8 along b and 31.8 at 4° from the normal to the bc plane, with a harmonic mean of 15.3.", "The remaining notes are on the crystal's structure and ground state.", "The crystal lies 104 meV per atom above another structure of this formula, a measured one (COD 1541349) in space group P2_1/c."]}, "run_times": {"this_property": ["r²SCAN single point with band energies, 3 runs (6 atoms, 504 k-points): from 7 s (bands at 241 k-points) to 13 s (bands at 320 k-points) on 16 vCPUs (Intel Xeon), summing to 30 s.", "BoltzTraP2, band interpolation and Boltzmann transport, 2 runs (6 atoms, 3 bands): 6 s (241 irreducible k-points) and 6 s (632 irreducible k-points) on 4 vCPUs (AMD EPYC).", "Together these used 8.8 vCPU-minutes."]}}